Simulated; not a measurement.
{"formula": "Sr2ScSbO6", "space_group": "P2_1/c", "property": "point defect", "of": {"defect": "Tm on Sr's site"}, "method": {"name": "r²SCAN supercell at one k-point, searched from several starting structures in PBEsol, relaxed in VASP, given its energies by single points in our DFT code, corrected for its size, and set against HSE06's band edges, with the 4f electrons of Tm held in the core, as many as Tm³⁺ has", "program": "VASP 6.6.1 for the supercells' structures, with our DFT code for their energies, our DFT code for the band edges and the permittivity, and pydefect 0.10.1 for the correction", "known_error": "This sort of defect wasn't checked systematically, but donors' levels deeper than 0.1 eV were 0.4 eV from measured ones on average, and anion vacancies' 0.6 eV; any level at which the 4f shell of Tm gains or loses an electron is missing, and so is any charge that needs one; formation energies were 0.5 eV off for Schottky and Frenkel pairs, nearly all in halides, and a like calculation of neutral oxygen vacancies was 0.8 eV off. All those tests but the oxygen vacancies' had VASP's energies for the supercells, and not our DFT code's. The cells weren't relaxed again in our DFT code, which would usually change the energies only slightly."}, "notes": ["Charges from +1 to −1 were calculated, in a supercell of 80 atoms whose images lie 11.4 Å apart. There, at one mean-value k-point, away from Γ, VASP relaxed eleven defect structures with PBEsol, and then, with r²SCAN, the best at each charge that the defect held. A relaxation stops, often at its first step in the second functional, once it is predicted to gain under 4 meV more in the first or 8 meV in the second, and that gain is counted. One that runs out of steps may have up to 50 meV left. The size correction (after Kumagai and Oba) uses a static permittivity of 18 to 21 by axis.", "The 4f electrons of Tm are held in the core, so any band edge, level or trapping that they would bring is left out.", "This Tm has its usual valence at a charge of +1, so at −1 the last electrons may be trapped on the host's atoms beside it. Only the nearest neighbours are listed, so longer bonds may be left out. HSE06 often makes so wide a gap too narrow, by a few tenths of an eV or, in the widest, by over 2 eV, so levels may lie further from one edge or both than is given, and one just inside the true gap may be missed. The edges' error also passes into the formation energies of charged states, and of those with a shallow or localised carrier.", "The remaining notes are on the crystal's structure and ground state.", "The gap in r²SCAN is typically 20 to 30% too narrow, by our tests."], "caution": "Some of these results are doubtful; see the notes after them.", "structure": {"cell": {"a": 5.7, "b": 5.689, "c": 9.848, "beta": 125.3}, "sites": [["Sr", "4e", 0.254, 0.0167, 0.7503], ["Sc", "2a", 0, 0, 0], ["Sb", "2d", 0.5, 0, 0.5], ["O", "4e", 0.2001, 0.0074, 0.2568], ["O", "4e", 0.2641, 0.7212, 0.0296], ["O", "4e", 0.3098, 0.2333, 0.0297]], "relaxed_in": "r²SCAN", "starting_structure": "a calculated one from the Materials Project"}, "values": {"host_band_gap_eV": 5.71, "stable_charges": [1, -1], "further_charges_may_be_stable": true, "transition_levels": [{"charges": "+1/-1", "above_valence_band_eV": 4.54, "below_conduction_band_eV": 1.16}], "formation_energy_with_fermi_level_at_valence_band_top_eV": {"+1": -2.1, "-1": 6.98}, "formation_energy_with_fermi_level_in_mid_gap_eV": 0.75, "growth_for_these_energies": {"favours_the_defect": "most", "chemical_potentials_from_elements_at_0_K_eV": {"Tm": -6.21, "Sr": -4.24}, "in_equilibrium_with": ["elemental Sb", "solid Sc₂O₃ from the Materials Project", "solid Tm₃SbO₇ (structure by analogy)", "solid Tm₃ScO₆ (structure by analogy)"]}}, "ground_state": {"method": "r²SCAN", "program": "our DFT code", "energy_above_hull_meV_per_atom": 0, "magnetic_order": "none"}, "notes_on_the_results": {"notes": ["Aligned by the mean electrostatic potential, HSE06's valence-band top lies 0.79 eV below r²SCAN's, and its conduction-band bottom 0.44 eV above r²SCAN's, whose gap is 4.47 eV with the supercell's settings. These values leave out spin–orbit coupling, which hardly changes the ground state's gap. Unless it is said below, a deep level stays put while those edges move, so its depth changes by that edge's shift.", "The formation energies and levels are from single points in our DFT code with r²SCAN, at the same k-point, on the structures that VASP relaxed: the perfect cell's and the defect's at charges of +1, 0 and −1, and also as the trapped electron distorts it. The elements' energies are our DFT code's too, as the chemical potentials are. The structures, the spins, the orbitals that decide which states count and the relaxation that follows a capture are VASP's. So are r²SCAN's own gap and band edges above. Our DFT code holds the 4f electrons of Tm in the core too, with an f projector that was set by agreement with VASP.", "The level (+1/−1) takes more than one electron at once, but there the charge 0 lies 0.02 eV higher with its electron self-trapped (and its self-interaction taken out), so near that a negative U isn't shown.", "At a charge of +1, it has 8 O at 2.36 to 2.77 Å, where Sr had 9 O at 2.55 to 3.00 Å (of which 1 O is now 3.34 Å away). At a charge of −1, it has 7 O at 2.08 to 2.62 Å, where Sr had 9 O at 2.55 to 3.00 Å (of which 2 O are now 3.09 to 3.38 Å away), and lies 0.3 Å off the site, and one O atom has moved 0.8 Å towards the defect's site.", "The following capture's numbers are only for information, and aren't settled, since one of its two states is never stable. At a charge of 0 the defect can capture a hole from the valence-band top, which frees 4.56 eV. The atoms then move, by 1.9 amu^½ Å in mass-weighted distance, and give 1.48 eV to phonons, so the emission peaks at 3.08 eV. Of that relaxation, 0.37 eV is the correction for the cell's size, mostly for the ions' polarisation beyond it. The motion and its forces are only those within the cell. By the forces that set off that motion, the phonons' mean energy is 76 meV, and so the Huang–Rhys factor is 19. That makes the band 0.79 eV wide at half its height in the cold, and 0.83 eV at 300 K. The two states' parabolas cross 1.6 eV up, which is the classical barrier to capture without light. Any error in HSE06's gap passes into these energies. This capture is at the level (+1/0), 4.56 eV above the valence-band top and 1.14 eV below the conduction-band bottom. That isn't among the levels above, since the state at a charge of 0 misses being stable by 0.02 eV where it comes nearest. In that state the electron traps itself. 30% of its orbital is on one Sb, with 50% in all on six O nearby. The Sb's 6 bonds to O, of 1.97 to 2.02 Å, lengthen by between 0.08 and 0.17 Å.", "With the Fermi level at the valence-band top, the formation energy is 2.46 eV at a charge of 0. By these runs that charge is never stable.", "O₂ is taken as no richer than at 1000 K and 1 bar, and all else is at 0 K. With the Fermi level less than 2.10 eV above the valence-band top its energy is below zero, so it would form until it had pushed the Fermi level back."]}, "run_times": {"this_property": ["Our DFT code, r²SCAN single point, 2 runs: 11 s (20 atoms, 36 k-points) and 2.1 min (80 atoms, 1 k-point) on 4 vCPUs (Intel Xeon).", "Our DFT code, r²SCAN single point, 4 runs (80 atoms, 1 k-point): from 56 s (charged cell) to 1.7 min (spin-polarised) on 16 vCPUs (Intel Xeon), summing to 4.7 min.", "Our DFT code, HSE06 single point with band energies (20 atoms, 24 k-points, bands at 3 k-points): 95 s on 16 vCPUs (Intel Xeon).", "Our DFT code, r²SCAN single point with band energies (20 atoms, 80 k-points, bands at 4 k-points): 30 s on 4 vCPUs (Intel Xeon).", "Our DFT code, r²SCAN DFPT Γ-point phonons, permittivity and Born charges with their ground state (20 atoms, 36 k-points, further k-points of its own for the field's response): 43 s on 16 vCPUs (AMD EPYC).", "pydefect, finite-size charge corrections, 19 runs: 2 to 3 s each on 4 vCPUs (Intel Xeon), summing to 42 s.", "Our DFT code, r²SCAN single point with band energies (20 atoms, 80 k-points, bands at 14 k-points): 41 s on 4 vCPUs (Intel Xeon).", "Its runs, timed or not, include those on the perfect crystal, and any on an element, but not those behind its hull of competing phases."]}}